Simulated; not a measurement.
{"formula": "ScSe2", "space_group": "C2/m", "property": "infrared spectrum", "method": {"name": "r²SCAN, from the harmonic vibrations at Γ and the Born charges", "program": "dft", "known_error": "In our tests of r²SCAN on 200 measured infrared and Raman lines of 41 crystals, half of the frequencies were within 1.6% and nine in ten within 7%, soft ones worst, but no intensity was compared with a measurement."}, "notes": ["By symmetry, the optical modes are 6Ag + 3Bg, seen in Raman spectra alone; and 2Au + 4Bu, seen in infrared spectra alone.", "Only a few kinds of bond are examined in naming a mode's motion, so it may also stretch others.", "The lines are at their harmonic, transverse frequencies. Stability away from Γ wasn't calculated. Intensities are areas, averaged over directions and for a mole of the formula as it's written. A relative one has the largest as 100, and is null where symmetry forbids the line. Brackets give the direction of the field that is absorbed. Only the main shares of the kinetic energy are given."], "caution": "The crystal's structure or ground state is in some doubt; see the notes after the results.", "structure": {"cell": {"a": 14.258, "b": 3.891, "c": 5.368, "beta": 99.61}, "sites": [["Sc", "4i", 0.1761, 0, 0.2168], ["Se", "4i", 0.1872, 0, 0.7228], ["Se", "4i", 0.459, 0, 0.7884]], "relaxed_in": "r²SCAN", "starting_structure": "a calculated one from the Alexandria database"}, "values": {"infrared_active_lines": 6, "strongest_line_cm-1": 200, "its_intensity_km_per_mol": 707, "total_intensity_km_per_mol": 1480, "highest_polar_longitudinal_frequency_cm-1": 302, "lines": [{"frequency_cm-1": 63, "symmetry": "Bg", "relative_intensity": null, "raman_active": true, "kinetic_energy": "Se 80%, Sc 20%", "motion": "turns Se₂ groups"}, {"frequency_cm-1": 70, "symmetry": "Bu (⊥ b)", "relative_intensity": 2, "raman_active": false, "kinetic_energy": "Se 83%, Sc 17%", "motion": "shifts Se₂ groups"}, {"frequency_cm-1": 79, "symmetry": "Ag", "relative_intensity": null, "raman_active": true, "kinetic_energy": "Se 84%, Sc 16%"}, {"frequency_cm-1": 112, "symmetry": "Au (∥ b)", "relative_intensity": 0, "raman_active": false, "kinetic_energy": "Se 100%"}, {"frequency_cm-1": 118, "symmetry": "Ag", "relative_intensity": null, "raman_active": true, "kinetic_energy": "Sc 52%, Se 48%"}, {"frequency_cm-1": 129, "symmetry": "Bg", "relative_intensity": null, "raman_active": true, "kinetic_energy": "Se 99%"}, {"frequency_cm-1": 155, "symmetry": "Ag", "relative_intensity": null, "raman_active": true, "kinetic_energy": "Se 93%"}, {"frequency_cm-1": 156, "symmetry": "Bu (⊥ b)", "relative_intensity": 0, "raman_active": false, "kinetic_energy": "Se 100%"}, {"frequency_cm-1": 185, "symmetry": "Au (∥ b)", "relative_intensity": 65, "raman_active": false, "kinetic_energy": "Sc 78%, Se 22%", "motion": "stretches Sc–Se"}, {"frequency_cm-1": 186, "symmetry": "Bg", "relative_intensity": null, "raman_active": true, "kinetic_energy": "Sc 79%, Se 21%", "motion": "stretches Sc–Se"}, {"frequency_cm-1": 200, "symmetry": "Bu (⊥ b)", "relative_intensity": 100, "raman_active": false, "kinetic_energy": "Sc 61%, Se 39%", "motion": "stretches Sc–Se"}, {"frequency_cm-1": 219, "symmetry": "Ag", "relative_intensity": null, "raman_active": true, "kinetic_energy": "Se 60%, Sc 40%", "motion": "stretches Sc–Se"}, {"frequency_cm-1": 231, "symmetry": "Bu (⊥ b)", "relative_intensity": 41, "raman_active": false, "kinetic_energy": "Sc 78%, Se 22%", "motion": "stretches Sc–Se"}, {"frequency_cm-1": 253, "symmetry": "Ag", "relative_intensity": null, "raman_active": true, "kinetic_energy": "Sc 70%, Se 30%", "motion": "stretches Sc–Se"}, {"frequency_cm-1": 275, "symmetry": "Ag", "relative_intensity": null, "raman_active": true, "kinetic_energy": "Se 84%, Sc 16%", "motion": "stretches Se–Se"}]}, "ground_state": {"method": "r²SCAN", "program": "dft", "energy_above_hull_meV_per_atom": 58, "magnetic_order": "none"}, "notes_on_the_results": {"notes": ["The Born charges, as means over directions and each element's atoms, are 4.01 for Sc and −2.01 for Se. A line's dipole needn't follow from the mean Born charges, since their principal values run from 3.20 to 4.76 for Sc and from −4.33 to −0.41 for Se.", "The remaining notes are on the crystal's structure and ground state.", "In r²SCAN, a gap as narrow as this crystal's is often half the real one, or less."]}, "run_times": {"this_property": ["r²SCAN DFPT Γ-point phonons, permittivity and Born charges with their ground state (6 atoms, 162 k-points, further k-points of its own for the field's response): 33 s on 16 vCPUs (AMD EPYC)."]}}